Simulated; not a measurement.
{"stack_from_the_bottom_up": "Ru(0001) | Si-terminated CoSi2(111)", "subject": "The electrical resistance and the adhesion of a clean, sharp join of two conductors, as at the floor of a via in a chip's wiring.", "series": ["Sharp joins of CoSi2 and Ru (what changes is their faces or their orientation, and with those the strains of the match)", "Sharp joins with Ru(0001) (what changes is the other conductor, and with it the match of the lattices)", "Sharp joins with Si-terminated CoSi2(111) (what changes is the other conductor, and with it the match of the lattices)"], "method": {"structure": "Plane-wave PAW r²SCAN in our DFT code, at 0 K, with a smooth cutoff centred on 510 eV and no spin–orbit coupling. The slab has 149 atoms and 84 Å², with vacuum beyond it and a dipole correction. Its crystals share one plane lattice, at which each bulk was relaxed along the normal. Each lead's outer planes keep that bulk's spacing, and the upper ones move as one block. The rest was relaxed with 12 k-points in the plane and 0.2 eV of Gaussian smearing, without spin.", "search": "The learned potentials PET-MAD-XS and PET-MAD proposed forms, in 360 relaxations and short anneals. Those varied each crystal's translation and twin, and the number of each lead's atoms at its face (by whole formula units), which come from or go to its bulk. 2 of 2 independent searches ended within 0.01 J/m² of PET-MAD's lowest. r²SCAN relaxed 4 forms, and the lowest that kept both leads' crystals whole is given. The faces, their terminations and orientation, and the repeat were chosen, and not searched. The interfaces were kept sharp, so mixing and reaction weren't tried.", "resistance": "Landauer transmission at zero bias between two semi-infinite perfect crystals, from plane-wave PAW DFT in our DFT code, in r²SCAN, PBEsol and LAK (the meta-GGA of Lebeda, Aschebrock and Kümmel), all on one structure. The junction's potential comes from a slab of 277 atoms, with about 15 Å or more of each crystal, k-points that span 38 Å or more, a Gaussian smearing of 0.1 eV and no search for lower electronic states. Each crystal's potential comes from a bulk run of its own. The plane waves fade out smoothly around 510 eV in r²SCAN, 390 eV in PBEsol and 570 eV in LAK. The conductance per area, G, is averaged over the electrons' energies at 300 K, with the atoms at rest, and is summed over 74 inequivalent k-points in r²SCAN, on a fixed mesh of 12×12. With G₁ and G₂ the perfect crystals' ballistic conductances, the specific resistance is 1/G − (1/G₁ + 1/G₂)/2, a formula that takes the arriving electrons' directions to be randomised. 1 fΩ m² is 10⁻¹⁵ Ω m².", "adhesion": "The work of adhesion parts two materials. A bare lead is left with a perfect, pure face, for which any atoms come from or go to its bulk. Each half keeps the stack's plane lattice, and was shaken and relaxed by r²SCAN, with no search for reconstructions. The energies are single points with 22 k-points and 0.15 eV of smearing, extrapolated to none, each with a search for lower electronic states, which tries other magnetic orders in r²SCAN only. PBEsol and RPBE use r²SCAN's structures, scaled evenly to their own mean volume of the two leads."}, "checks_and_errors": {"resistance": "This method missed its lab check. On sharp joins of 27 pairs of elemental metals, the main method differed from the resistances measured in cold, mostly sputtered multilayers by a factor of 1.8 on average, with 16 too high, and several off by over threefold. A magnet counted by a quarter of the sum of its two spins' resistances. Without the 4 pairs that mix most in those samples the mean factor was 1.6. Where two pairs' measurements differ by over 75%, it ordered them rightly 83% of the time. Through a layer of h-BN it was many orders of magnitude under the one measurement, whose transferred sheet may not have been in clean contact. We found no usable measurement for a conducting liner, a residue or a compound's join. As a second code, SIESTA with TBtrans repeated 88 of our smaller junctions in PBEsol, on the same structures and by the same formula. Of those, 53 had a liner or residue, and 81 were drawn at random. It gave no result on 2 more. It hadn't finished 2 more. Our DFT code's whole resistance differed from SIESTA's by a median 1.9%, and by at most 17%.", "adhesion": "Works of adhesion missed our lab check, on 12 similar pairs, nearly all with Cu. Clean cells at 0 K differed from the measurements, most of which were made hot, by 99% of their size on average (10 too high).", "our_tests_of_these_stacks": "In 12 stacks, longer leads with refined k-points moved the resistance by under 4%, but by 9% through graphene. In eight, denser k-points moved the work by under 1%. Relaxing 4 Å more of each lead moved the work by up to 3%, and the resistance by up to 4% in six joins and by 5, 9 and 21% through three crystalline films. In 12 joins drawn at random, a search of twice the effort from another seed found a form over 0.01 J/m² lower once, by 0.02 J/m². Another orientation can change both values far more. ", "limits": "A real join is often rough, mixed or contaminated. A small repeat has no widely spaced misfit dislocations, and fixes the crystals' orientation and strain."}, "layers_in_r²SCAN": {"lower Ru": {"crystal": "hcp", "surface_cells": 13, "principal_strains_in_the_plane_percent": [1.0, 1.0], "strain_along_the_normal_percent": -0.5}, "upper CoSi2": {"crystal": "fluorite", "surface_cells": 7, "principal_strains_in_the_plane_percent": [-1.0, -1.0], "strain_along_the_normal_percent": 0.8, "least_angle_between_its_closest_rows_and_those_of_the_crystal_below_deg": 5}, "atoms_added_to_the_lower_and_the_upper_lead's_perfect_face": [0, 0]}, "resistance": {"by_method": {"r²SCAN": {"specific_resistance_fOhm_m2": 1.64, "conductance_per_fOhm_m2": 0.3926, "perfect_crystal's_ballistic_conductance_per_fOhm_m2": {"lower Ru": 1.67, "upper CoSi2": 0.826}, "percent_of_channels_reflected": {"lower Ru": 76.5, "upper CoSi2": 52.4}, "percent_that_must_reflect_for_want_of_a_channel_at_the_same_wavevector_of_this_cell": {"lower Ru": 51.0, "upper CoSi2": 0.0}, "change_in_the_resistance_on_every_other_k_point_percent": 1.7}, "PBEsol": {"specific_resistance_fOhm_m2": 1.61, "conductance_per_fOhm_m2": 0.3989, "perfect_crystal's_ballistic_conductance_per_fOhm_m2": {"lower Ru": 1.66, "upper CoSi2": 0.833}, "percent_of_channels_reflected": {"lower Ru": 76.0, "upper CoSi2": 52.1}, "percent_that_must_reflect_for_want_of_a_channel_at_the_same_wavevector_of_this_cell": {"lower Ru": 50.0, "upper CoSi2": 0.0}, "change_in_the_resistance_on_every_other_k_point_percent": 1.1}, "LAK": {"specific_resistance_fOhm_m2": 1.69, "conductance_per_fOhm_m2": 0.3847, "perfect_crystal's_ballistic_conductance_per_fOhm_m2": {"lower Ru": 1.68, "upper CoSi2": 0.82}, "percent_of_channels_reflected": {"lower Ru": 77.1, "upper CoSi2": 53.1}, "percent_that_must_reflect_for_want_of_a_channel_at_the_same_wavevector_of_this_cell": {"lower Ru": 51.0, "upper CoSi2": 0.0}, "change_in_the_resistance_on_every_other_k_point_percent": 1.8}}, "range_across_methods_as_percent_of_their_mean": 5.2, "what_it_adds_to_a_via_of_10_by_10_nm_in_r²SCAN_ohm": 16.4, "specific_resistance_if_the_join_scattered_every_electron_at_random_from_r²SCAN's_leads_fOhm_m2": 0.905}, "adhesion": {"lower Ru | upper CoSi2": {"work_of_adhesion_J_m2": {"r²SCAN": 3.91, "PBEsol": 4.14, "RPBE": 3.24}, "work_functions_of_the_parted_faces_in_r²SCAN_eV": {"lower half": 4.91, "upper half": 5.18}}}, "with_copper_for_comparison": {"Cu(111) | Ru(0001)": {"specific_resistance_fOhm_m2": {"r²SCAN": 1.05, "PBEsol": 1.06, "LAK": 1.04}, "work_of_adhesion_J_m2": {"r²SCAN": 3.33, "PBEsol": 3.56, "RPBE": 2.57}}, "Cu(111) | Si-terminated CoSi2(111)": {"specific_resistance_fOhm_m2": {"r²SCAN": 1.72, "PBEsol": 1.65, "LAK": 1.78}, "work_of_adhesion_J_m2": {"r²SCAN": 2.65, "PBEsol": 2.8, "RPBE": 1.95}}}, "bonds_and_charges_in_r²SCAN": {"lower Ru | upper CoSi2": {"spacing_of_the_two_first_layers_A": 1.89, "their_ranges_of_heights_A": [0.68, 0.02], "pairs_of_the_two_materials": {"Ru-Si": {"shortest_A": 2.28, "within_3.07_A": {"per_nm2": 29.8, "mean_A": 2.6}}, "Ru-Co": {"shortest_A": 2.7, "within_3.3_A": {"per_nm2": 17.9, "mean_A": 2.79}}}, "atoms_at_the_interface": {"lower Ru": {"Ru": {"atoms": 13, "mean_bader_charge_e": -0.17}}, "upper CoSi2": {"Si": {"atoms": 7, "mean_bader_charge_e": 0.72}}}}, "the leads' deeper relaxed planes": {"lower Ru": {"Ru": {"atoms": 26, "mean_bader_charge_e": 0.01}}, "upper CoSi2": {"Si": {"atoms": 21, "mean_bader_charge_e": 0.58}, "Co": {"atoms": 7, "mean_bader_charge_e": -1.18}}}, "net_bader_charge_e_per_nm2": {"lower Ru": -2.4, "upper CoSi2": 2.4}}, "structure": {"about": "The relaxed slab. Its first 26 atoms and its next 42 are perfect crystal, which the lower and the upper lead continue.", "cell_A": [[9.8476, 0.0, 0.0], [-4.9238, 8.5282, 0.0], [0.0, 0.0, 35.0]], "atoms_A": [["Ru", 0.0, 0.0, 8.62], ["Ru", -0.758, 2.624, 8.62], ["Ru", -1.515, 5.248, 8.62], ["Ru", -2.273, 7.872, 8.62], ["Ru", 1.894, 1.968, 8.62], ["Ru", 1.136, 4.592, 8.62], ["Ru", 0.379, 7.216, 8.62], ["Ru", 4.545, 1.312, 8.62], ["Ru", 3.788, 3.936, 8.62], ["Ru", 3.03, 6.56, 8.62], ["Ru", 7.196, 0.656, 8.62], ["Ru", 6.439, 3.28, 8.62], ["Ru", 5.681, 5.904, 8.62], ["Ru", -3.788, 7.435, 6.5], ["Ru", 0.379, 1.531, 6.5], ["Ru", -0.379, 4.155, 6.5], ["Ru", -1.136, 6.779, 6.5], ["Ru", 3.03, 0.875, 6.5], ["Ru", 2.273, 3.499, 6.5], ["Ru", 1.515, 6.123, 6.5], ["Ru", 5.681, 0.219, 6.5], ["Ru", 4.924, 2.843, 6.5], ["Ru", 4.166, 5.467, 6.5], ["Ru", 3.409, 8.091, 6.5], ["Ru", 7.575, 2.187, 6.5], ["Ru", 6.818, 4.811, 6.5], ["Si", 1.465, 5.093, 22.998], ["Si", 4.982, 3.875, 22.998], ["Si", -1.349, 2.656, 22.998], ["Si", 2.168, 1.438, 22.998], ["Si", 5.685, 0.22, 22.998], ["Si", 4.278, 7.53, 22.998], ["Si", -2.052, 6.311, 22.998], ["Co", 2.168, 7.123, 23.787], ["Co", 5.685, 5.905, 23.787], ["Co", -0.645, 4.687, 23.787], ["Co", 2.872, 3.469, 23.787], ["Co", 6.389, 2.25, 23.787], ["Co", 0.058, 1.032, 23.787], ["Co", -1.349, 8.342, 23.787], ["Si", 3.575, 5.499, 24.577], ["Si", 7.092, 4.281, 24.577], ["Si", 0.762, 3.062, 24.577], ["Si", 4.278, 1.844, 24.577], ["Si", 7.795, 0.626, 24.577], ["Si", -3.459, 7.936, 24.577], ["Si", 0.058, 6.717, 24.577], ["Si", -0.645, 4.687, 26.091], ["Si", 2.872, 3.469, 26.091], ["Si", 6.389, 2.25, 26.091], ["Si", 0.058, 1.032, 26.091], ["Si", -1.349, 8.342, 26.091], ["Si", 2.168, 7.123, 26.091], ["Si", 5.685, 5.905, 26.091], ["Co", 0.058, 6.717, 26.88], ["Co", 3.575, 5.499, 26.88], ["Co", 7.092, 4.281, 26.88], ["Co", 0.762, 3.062, 26.88], ["Co", 4.278, 1.844, 26.88], ["Co", 7.795, 0.626, 26.88], ["Co", -3.459, 7.936, 26.88], ["Si", 1.465, 5.093, 27.67], ["Si", 4.982, 3.875, 27.67], ["Si", -1.349, 2.656, 27.67], ["Si", 2.168, 1.438, 27.67], ["Si", 5.685, 0.22, 27.67], ["Si", 4.278, 7.53, 27.67], ["Si", -2.052, 6.311, 27.67], ["Ru", -3.774, 7.513, 15.078], ["Ru", 0.42, 1.617, 14.793], ["Ru", -0.328, 4.074, 14.793], ["Ru", -1.091, 6.736, 14.967], ["Ru", 3.057, 0.957, 14.915], ["Ru", 2.175, 3.495, 14.793], ["Ru", 1.429, 6.109, 14.914], ["Ru", 5.679, 0.219, 15.468], ["Ru", 4.863, 2.825, 14.968], ["Ru", 4.091, 5.442, 15.077], ["Ru", 3.421, 8.153, 14.967], ["Ru", 7.628, 2.122, 14.914], ["Ru", 6.875, 4.758, 15.078], ["Ru", -4.909, 8.493, 12.856], ["Ru", -0.783, 2.605, 12.759], ["Ru", -1.557, 5.251, 12.856], ["Ru", -2.272, 7.871, 12.909], ["Ru", 1.92, 1.957, 12.76], ["Ru", 1.13, 4.621, 12.76], ["Ru", 0.376, 7.246, 12.888], ["Ru", 4.57, 1.297, 12.89], ["Ru", 3.809, 3.968, 12.856], ["Ru", 3.028, 6.562, 12.908], ["Ru", 7.168, 0.639, 12.888], ["Ru", 6.435, 3.278, 12.907], ["Ru", 5.68, 5.904, 12.948], ["Ru", -3.78, 7.417, 10.758], ["Ru", 0.383, 1.509, 10.724], ["Ru", -0.402, 4.162, 10.724], ["Ru", -1.14, 6.782, 10.74], ["Ru", 3.049, 0.855, 10.723], ["Ru", 2.289, 3.515, 10.724], ["Ru", 1.52, 6.151, 10.723], ["Ru", 5.68, 0.219, 10.751], ["Ru", 4.926, 2.843, 10.741], ["Ru", 4.177, 5.483, 10.759], ["Ru", 3.406, 8.088, 10.74], ["Ru", 7.546, 2.178, 10.723], ["Ru", 6.796, 4.813, 10.759], ["Si", 5.68, 5.905, 16.868], ["Si", -0.833, 4.826, 16.883], ["Si", 3.078, 3.556, 16.883], ["Si", 6.352, 2.478, 16.861], ["Si", 0.025, 0.804, 16.883], ["Si", -1.534, 8.2, 16.86], ["Si", 2.377, 7.036, 16.861], ["Co", -3.519, 7.886, 17.792], ["Co", 0.159, 6.766, 17.367], ["Co", 3.642, 5.474, 17.792], ["Co", 7.072, 4.354, 17.793], ["Co", 0.756, 3.062, 17.203], ["Co", 4.264, 1.727, 17.366], ["Co", 7.695, 0.692, 17.366], ["Si", -1.997, 6.358, 18.487], ["Si", 1.45, 5.064, 18.346], ["Si", 4.988, 3.8, 18.487], ["Si", -1.324, 2.661, 18.347], ["Si", 2.145, 1.46, 18.346], ["Si", 5.681, 0.219, 18.379], ["Si", 4.205, 7.557, 18.486], ["Si", 3.568, 5.491, 20.023], ["Si", 7.098, 4.28, 20.023], ["Si", 0.758, 3.062, 19.783], ["Si", 4.268, 1.813, 19.831], ["Si", 7.769, 0.647, 19.831], ["Si", -3.466, 7.943, 20.022], ["Si", 0.085, 6.726, 19.832], ["Co", 4.238, 7.562, 20.725], ["Co", -2.008, 6.328, 20.725], ["Co", 1.418, 5.072, 20.634], ["Co", 4.971, 3.825, 20.725], ["Co", -1.311, 2.627, 20.635], ["Co", 2.171, 1.487, 20.635], ["Co", 5.683, 0.219, 20.645], ["Si", 5.684, 5.905, 21.494], ["Si", -0.643, 4.656, 21.499], ["Si", 2.843, 3.481, 21.498], ["Si", 6.422, 2.223, 21.488], ["Si", 0.082, 1.05, 21.499], ["Si", -1.344, 8.385, 21.488], ["Si", 2.127, 7.107, 21.488]]}, "run_times": ["r²SCAN relaxation of a bulk crystal, in our DFT code, 2 runs (2 to 3 atoms): 5 to 8 s each on 8 vCPUs (AMD EPYC).", "r²SCAN relaxation of the bulk crystals on their common plane lattice, in our DFT code (3 atoms): 21 s on 16 vCPUs (AMD EPYC).", "search for the stack's forms with the learned potentials PET-MAD-XS and PET-MAD, 2 runs (149 atoms): 786 to 1,148 s each on 16 vCPUs (AMD EPYC, Intel Xeon).", "r²SCAN relaxation of the stack, in our DFT code, 4 runs (147 to 152 atoms): 26 to 36 s each on one H200.", "r²SCAN single point of a strained bulk crystal, in our DFT code, 2 runs (2 to 3 atoms): 21 to 37 s each on 16 vCPUs (AMD EPYC).", "r²SCAN single point, in our DFT code, 3 runs (65 to 149 atoms): 33 to 85 s each on one H200.", "r²SCAN relaxation of one of the parted halves, in our DFT code, 2 runs (65 to 84 atoms): 10 to 11 s each on one H200.", "PBEsol relaxation of a bulk crystal, in our DFT code, 2 runs (2 to 3 atoms): 8 to 10 s each on 8 vCPUs (AMD EPYC).", "PBEsol single point, in our DFT code, 3 runs (65 to 149 atoms): 16 to 40 s each on one H200.", "RPBE relaxation of a bulk crystal, in our DFT code, 2 runs (2 to 3 atoms): 10 to 11 s each on 8 vCPUs (AMD EPYC).", "RPBE single point, in our DFT code, 3 runs (65 to 149 atoms): 16 to 46 s each on one H200.", "r²SCAN transmission in our DFT code (277 atoms): 158 s on one H200.", "PBEsol transmission in our DFT code (277 atoms): 117 s on one H200.", "LAK transmission in our DFT code (277 atoms): 158 s on one H200."]}